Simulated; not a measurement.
{"defect": "a vacancy of N", "passivant": "F", "place": "6.1 Å into the Al₀.₂₅Ga₀.₇₅N from interface 2, the N face, (000-1), of Al₀.₂₅Ga₀.₇₅N under Al₂O₃", "stack": "Al₂O₃ on Al₀.₂₅Ga₀.₇₅N(0001)", "series": ["the passivants of one N vacancy (at N65, a vacancy of N) in a stack of Al₂O₃ on Al₀.₂₅Ga₀.₇₅N(0001), by the passivant", "F at the N vacancy of Al₀.₂₅Ga₀.₇₅N in a stack of Al₂O₃ on Al₀.₂₅Ga₀.₇₅N(0001), by its depth at interface 1, the Ga face, (0001), of Al₀.₂₅Ga₀.₇₅N under Al₂O₃"], "model": "The clean cell has 285 atoms and is 11.5 × 11.5 Å in the plane. It repeats 13 Å of Al₀.₂₅Ga₀.₇₅N and 11 Å of amorphous Al₂O₃, with no vacuum. The cell is a periodic stack of 13 Å of Al₀.₂₅Ga₀.₇₅N(0001), at GaN's r²SCAN lattice in the plane, and 11 Å of amorphous Al₂O₃, of about 3.2 g/cm³. The alloy's Al atoms lie at random, while its band edges are those of an ordered crystal. The channel's two faces have 12 N–Al, 10 Ga–O, 4 Al–O, 3 N–H and 1 Ga–H bonds. The film has just enough oxygen to close every shell. The learned potentials NEP89 and PET-MAD melted the film and cooled it over about 110 ps, with restraints that kept the faces' chosen bonds, the layers and a small dipole, and hindered its crystallising. It was chosen from several such quenches for a clean gap and a weak field in the channel, in r²SCAN, as Al₂O₃ on GaN(0001), whose elements were then changed. r²SCAN made and undid 24 defects in it, to let it settle, and relaxed its atoms and its period. A real interface has many local structures, and this is only one model. The disorder of so small a cell leaves a built-in field of about 0.6 V/nm in the film, in HSE06, which shifts its levels with depth. The Al₂O₃ has partly ordered, following the crystal, with its O in five planes, so it is no true glass, though its band edges are taken as the glass's.", "method": "Plane-wave PAW DFT in our DFT code, with waves that fade out about a cutoff of 510 eV and end at 561, the one k-point (¼, ¼, ¼) and 0.01 eV of Gaussian smearing. The meta-GGA r²SCAN and the screened hybrid HSE06 each relaxed all the atoms, at a fixed lattice. The learned potential PET-MAD, which knows no charge, relaxed 86 starts of the bare defect and 44 with the passivant, and proposed their forms. Rough neutral single points, and then the relaxed states' orbitals, suggested which charges could be stable with the Fermi level between about -0.2 and 4.0 eV on HSE06's scale below. No charge past ±4 was tried, nor past ±2 in a cell that differs from the clean one only by an O atom or an added H. r²SCAN relaxed the likeliest forms, and any that were built by rule, with the charge +3, +2, +1, 0, −1, −2, −3 or −4 when bare and +4, +3, +2, +1 or 0 with the passivant. In each charge that the bare defect or the passivated one held, it also relaxed any new form among the lowest two that another learned potential found from those forms and 32 or more distortions. For the bare and the passivated defect that search had two rounds, whose starts and forms are counted together, repeats included. The second had more and other distortions, and handed up to twice as many forms to r²SCAN. HSE06 relaxed the lowest of them, and further starts. Each charge's lowest state was then solved again with a free spin and a search for lower electronic states. A charge counts only if it stays at the defect, and its periodic images are removed by this study's own solution of Komsa and Pasquarello's model for layered dielectrics. The single points are only of the charges that HSE06 holds. So small a cell can't show a shallow level. A layer's band edges are calculated apart, in the same functional on a k-mesh, and lined up by the potential at its inner atoms. They are the bulk material's, and lack a thin layer's confinement, though a monolayer's are those of the lone sheet. A crystal's have r²SCAN's shift from spin–orbit coupling, which nothing else has, and a glass's lie in the tails of its bands. No energy has vibrations or temperature.", "known_errors": "Against 10 measured activation energies of H₂'s reaction with dangling bonds and of the H's loss, with zero-point terms, HSE06 was 0.35 eV off on average (16% of their size). That missed our marks, but beat predicting no change between like cases. The others' mean misses were: HISS 0.36 eV (17%), r²SCAN 0.39 eV (18%). At the Si and Ge of a channel, its barriers counted from H₂ in the gas were on average 0.33 eV too low (21%), and its energies to free an H atom 0.48 eV too high (18%). Some of the measured barriers count from H₂ dissolved in the oxide, which could move that first error by 0.1 eV (6%) either way. Those are all in Si, SiGe, SiC or SiO₂, and no other material's, passivant's or step's energy was checked. r²SCAN's anharmonic X–H stretches were on average 2.6% from 12 measured ones, some of them on free surfaces. That failed our check, as it did no better between like cases than predicting no change. Against 10 measured levels of dangling bonds at Si and SiC under SiO₂, HSE06 was 0.58 eV off on average (28% of the gap). That failed our check, as it did no better between like cases than predicting no change. On Si its +1/0 levels were on average 0.31 eV too low (28%), and its 0/−1 levels 0.13 eV too high (12%). On SiC those of a C adatom over a second-layer C, which may not be the measured centre, were 2.01 eV too high (62%). On the hollow site, which was tried afterwards, its +1/0 level was 0.43 eV too low (13%), and its 0/−1 level 0.92 eV too high (28%). Against 46 measured levels of main-group defects in bulk crystals, placed in the middle of such stacks' channels, HSE06 gave a value for 43, and was 0.13 eV off on average (7% of the gap). That missed our marks, but beat predicting no change between like cases. Against 24 measured levels of transition metals placed likewise, HSE06 was 0.18 eV off on average (13% of the gap). That passed our check. Against 9 measured levels in insulators, which are less surely assigned, HSE06 gave a value for 7, and was 0.54 eV off on average (8% of the insulator's calculated gap), mostly too low. That missed our marks, but beat predicting no change between like cases. Against 36 measured valence offsets at insulators, HSE06 was 0.73 eV off on average (36% of their size), mostly too low. That missed our marks, but beat predicting no change between like cases. HSE06's isotropic hyperfine couplings were a median of 22% from 9 measured ones. That missed our marks, but beat predicting no change between like cases. This stack's HSE06 barrier for holes from Al₀.₂₅Ga₀.₇₅N into amorphous Al₂O₃, at its (0001) face, is 0.77 eV (77%) under the median of 2 laboratories' measurements. This stack's HSE06 barrier for electrons from Al₀.₂₅Ga₀.₇₅N into amorphous Al₂O₃, at its (0001) face, is 0.64 eV (30%) under one laboratory's measurement. A 4×4 k-mesh moved r²SCAN's formation energies of seven defects by up to 0.03 eV (about 1%) in a stack on Si that is 12 Å wide, and a Si vacancy's by 0.18 eV (about 5%) in one of 11 Å. The search for forms had one round unless the method says two, and it can miss a lower one, above all in a glass. After one round, a harder search put some charge over 0.1 eV lower in r²SCAN in 18 of 70 random defects, by 0.55 eV on average (19% of those formation energies) and up to 1.3. After two, a third round did so in 8 of 50 others, by 0.47 eV on average (23% of those formation energies) and up to 1.0. A state with fewer than two unpaired electrons had our DFT code's light search for lower electronic states, and its standard one lowered none of 180 such states. In 139 defects, VASP's r²SCAN levels on the same structures differed by 0.02 eV on average (0.8% of the first layer's HSE06 gap). In 73 cases drawn at random, a wider search from another seed found a passivated form over 0.1 eV lower in r²SCAN for 21, by up to 3.44 eV (74% of its binding energy). In 69 cases, VASP's r²SCAN binding energy on the same structures differed by 0.03 eV on average (0.5%).", "notes": ["The lone interstitial: In HSE06's charge −1 it brings the new bonds Ga76–F286, Ga77–F286 and Al83–F286. Charge +3 and +2 is lower in part of the gap, with holes in a new bond between two of the stack's anions beside the F."], "conventions": "Edges, levels and orbitals count from each functional's own valence edge of Al₀.₂₅Ga₀.₇₅N, where that layer comes nearest to the bare defect, though a lone interstitial inside that layer counts from the edge at its own place. A built-in field makes that edge vary with depth, which moves any energy that changes the charge. A binding energy is what it takes to remove the passivant, and a reaction energy is negative where passivation gives energy off. An energy at an edge or at mid-gap has the Fermi level there in Al₀.₂₅Ga₀.₇₅N, and each defect in its lowest held charge. Atoms keep their numbers in the clean stack, added ones follow those, and z runs across the layers. Each near atom is at its periodic image nearest the defect, so a bond may cross the cell's edge. An IAO charge is an atom's charge in our DFT code's intrinsic atomic orbitals.", "band_edges_eV": {"HSE06": {"Al₀.₂₅Ga₀.₇₅N": {"valence": 0.0, "conduction": 3.71}, "amorphous Al₂O₃": {"valence": -1.05, "conduction": 4.39}}, "HISS": {"Al₀.₂₅Ga₀.₇₅N": {"valence": 0.0, "conduction": 4.6}, "amorphous Al₂O₃": {"valence": -1.27, "conduction": 5.24}}, "TASK": {"Al₀.₂₅Ga₀.₇₅N": {"valence": 0.0, "conduction": 3.67}, "amorphous Al₂O₃": {"valence": -0.88, "conduction": 5.24}}, "r²SCAN": {"Al₀.₂₅Ga₀.₇₅N": {"valence": 0.0, "conduction": 2.89}, "amorphous Al₂O₃": {"valence": -0.77, "conduction": 3.6}}, "G₀W₀ from HSE06, in the bulk crystal, on HSE06's scale, with no like correction to the defect's levels": {"known_error": "G₀W₀'s edges aren't shown to be better than the hybrids'. It has no vertex terms or vibrations, its gap of Si is 1.41 eV, or 26% over the 1.12 measured at room temperature, and a start from r²SCAN made seven crystals' gaps 6 to 15% narrower.", "Al₀.₂₅Ga₀.₇₅N": {"valence": -0.83, "conduction": 3.65}}}, "binding_energy_eV": {"against a free F atom": {"with both in charge +2": {"HSE06": 6.59, "HISS": 6.87, "r²SCAN": 6.84}, "with both in charge +1": {"HSE06": 4.12, "HISS": 4.35, "r²SCAN": 4.47}, "with both in charge 0": {"HSE06": 4.94, "HISS": 5.22, "r²SCAN": 5.2}, "at the valence edge": {"HSE06": 5.98, "HISS": 5.85, "r²SCAN": 6.83}, "at mid-gap": {"HSE06": 5.27, "HISS": 5.54, "r²SCAN": 5.41}, "at the conduction edge": {"HSE06": 4.76, "HISS": 4.71, "r²SCAN": 5.2}}, "against interstitial F, as found at one place 5.1 Å into the Al₀.₂₅Ga₀.₇₅N": {"at the valence edge, with that as the fluoride ion": {"HSE06": 7.24, "r²SCAN": 7.17}, "at mid-gap, with that as the fluoride ion": {"HSE06": 4.67, "r²SCAN": 4.31}, "at the conduction edge, with that as the fluoride ion": {"HSE06": 2.3, "r²SCAN": 2.65}, "at the valence edge, with that in its lowest charge, which in HSE06 is +3": {"HSE06": 3.13, "r²SCAN": 5.49}}}, "reaction_energy_at_mid-gap_eV": {"exchanging atoms with F₂ molecules": {"HSE06": -4.49, "HISS": -4.89, "r²SCAN": -4.55}, "from HF, giving off 1/2 H₂": {"HSE06": -1.59, "HISS": -1.85, "r²SCAN": -1.74}}, "effect on the gap of Al₀.₂₅Ga₀.₇₅N": {"bare, it has a deep level in the gap; with the passivant, it has a deep level in the gap": ["HSE06", "HISS", "TASK", "r²SCAN"]}, "lowest_held_charges_as_the_Fermi_level_rises_through_that_gap": {"bare": {"HSE06": ["+3", "+1", "0", "−1"], "HISS": ["+3", "+1", "0", "−1"], "TASK": ["+3", "+1", "0", "−1"], "r²SCAN": ["+3", "+2", "+1", "0"]}, "passivated": {"HSE06": ["+2", "0"], "HISS": ["+2", "0"], "TASK": ["+2", "0"], "r²SCAN": ["+2", "0"]}}, "charge_transition_levels_eV": {"bare": {"+3/+2, which are never the lowest together in HSE06": {"HSE06": 0.6, "HISS": 1.01, "TASK": 0.09, "r²SCAN": 0.01}, "+3/+1": {"HSE06": 0.57, "HISS": 0.99, "TASK": 0.0, "r²SCAN": 0.02}, "+2/+1, which are never the lowest together in HSE06": {"HSE06": 0.54, "HISS": 0.97, "TASK": -0.08, "r²SCAN": 0.02}, "+1/0": {"HSE06": 3.33, "HISS": 3.84, "TASK": 2.91, "r²SCAN": 2.67}, "0/−1": {"HSE06": 3.53, "HISS": 4.08, "TASK": 3.16, "r²SCAN": 2.97}}, "passivated": {"+2/+1, which are never the lowest together in HSE06": {"HSE06": 3.0, "HISS": 3.49, "TASK": 2.82, "r²SCAN": 2.39}, "+2/0": {"HSE06": 2.76, "HISS": 3.23, "TASK": 2.49, "r²SCAN": 2.16}, "+1/0, which are never the lowest together in HSE06": {"HSE06": 2.51, "HISS": 2.97, "TASK": 2.16, "r²SCAN": 1.94}}}, "agreement_of_the_functionals": {"spread_of_the_binding_energy_at_mid-gap": "0.27 eV, or 5% of HSE06's binding energy", "all_give_the_reaction_with_the_elements_one_sign": true}, "bare_at_mid-gap_in_HSE06": [{"charge": "+1", "net_spin_moment_mu_B": 0, "atoms": [{"atom": "Al83", "bonds_angstrom": {"N69": 1.858, "N98": 1.864, "N62": 1.864}, "bond_angles_degrees": [111.2, 113.7, 114.2], "iao_charge": 0.97, "iao_charge_in_the_clean_stack": 1.08}, {"atom": "Ga50", "bonds_angstrom": {"N31": 1.933, "N34": 1.937, "N38": 1.939}, "bond_angles_degrees": [108.5, 110.2, 110.7], "iao_charge": 0.66, "iao_charge_in_the_clean_stack": 0.85}, {"atom": "Ga76", "bonds_angstrom": {"N75": 1.936, "N61": 1.94, "N91": 1.943}, "bond_angles_degrees": [108.4, 110.5, 111.4], "iao_charge": 0.68, "iao_charge_in_the_clean_stack": 0.85}, {"atom": "Ga79", "bonds_angstrom": {"N74": 1.927, "N94": 1.93, "N64": 1.938}, "bond_angles_degrees": [109.3, 110.0, 112.2], "iao_charge": 0.7, "iao_charge_in_the_clean_stack": 0.85}], "distances_across_the_defect_angstrom": {"Ga50–Ga79": 3.13, "Ga50–Ga76": 3.14, "Al83–Ga50": 3.19, "Ga76–Ga79": 3.23, "Al83–Ga76": 3.3, "Al83–Ga79": 3.33}, "largest_move_of_a_host_atom_angstrom": {"within 5 Å": 0.12, "beyond": 0.03}, "localised_orbitals": [{"eV": -0.1, "spin": "both", "filling": 1.0, "share_on_the_near_atoms": 0.77, "largest_shares": {"Ga50": 0.12, "Ga76": 0.12, "Ga79": 0.11, "Al83": 0.09}}, {"eV": 3.79, "spin": "both", "filling": 0.0, "share_on_the_near_atoms": 0.71, "largest_shares": {"Ga79": 0.22, "Ga76": 0.13, "Al83": 0.05, "Ga50": 0.05}}, {"eV": 3.88, "spin": "both", "filling": 0.0, "share_on_the_near_atoms": 0.75, "largest_shares": {"Ga50": 0.19, "Ga76": 0.17, "Ga79": 0.06, "N38": 0.06}}, {"eV": 4.15, "spin": "both", "filling": 0.0, "share_on_the_near_atoms": 0.44, "largest_shares": {"Al83": 0.1, "Ga50": 0.07, "Ga79": 0.05, "Ga76": 0.04}}], "included_correction_for_periodic_images_eV": 0.12}], "passivated_in_HSE06": [{"charge": "+2", "net_spin_moment_mu_B": 0, "atoms": [{"atom": "F286", "bonds_angstrom": {"Al83": 1.879}, "iao_charge": -0.46}], "new_bonds_angstrom": {"Al83–F286": 1.88}, "largest_move_of_a_host_atom_angstrom": {"within 5 Å": 0.35, "beyond": 0.06}, "included_correction_for_periodic_images_eV": 0.44, "near_atoms_angstrom": {"F286": [-0.51, 0.66, -0.41], "Al83": [1.21, 1.16, 0.17], "Ga79": [-1.21, -1.49, 0.24], "N69": [2.35, -0.14, -0.5], "N98": [1.07, 1.09, 2.02], "N64": [0.18, -2.49, -0.53], "N94": [-1.14, -1.21, 2.1], "Ga82": [1.95, -1.94, 0.14], "Ga50": [-0.68, 0.6, -2.73], "Ga110": [-0.68, 0.58, 2.76], "Ga76": [-2.24, 2.08, 0.27], "N62": [1.47, 2.85, -0.54], "N34": [-1.1, -1.22, -2.99], "N74": [-2.94, -1.68, -0.47], "Ga54": [2.39, -0.17, -2.46], "N38": [1.08, 1.15, -3.07], "N91": [-1.99, 1.91, 2.13]}}, {"charge": "+1", "net_spin_moment_mu_B": 1, "atoms": [{"atom": "F286", "bonds_angstrom": {"Al83": 1.82, "Ga50": 2.137, "Ga79": 2.144}, "bond_angles_degrees": [111.2, 121.5, 125.8], "iao_charge": -0.45}, {"atom": "Ga76", "bonds_angstrom": {"N75": 1.95, "N91": 1.961, "N61": 1.963}, "bond_angles_degrees": [109.5, 112.2, 112.6], "iao_charge": 0.6, "iao_charge_in_the_clean_stack": 0.85}], "new_bonds_angstrom": {"Ga50–F286": 2.14, "Ga79–F286": 2.14, "Al83–F286": 1.82}, "largest_move_of_a_host_atom_angstrom": {"within 5 Å": 0.25, "beyond": 0.05}, "hirshfeld_spins": {"Ga76": 0.35, "F286": 0.09, "N75": 0.07, "N91": 0.06}, "hyperfine_couplings_MHz": [{"atom": "Ga76", "isotope": "Ga-69", "isotropic": 1930.1, "principal_values": [1837.4, 1838.3, 2114.7]}, {"atom": "F286", "isotope": "F-19", "isotropic": 1439.8, "principal_values": [1343.9, 1346.4, 1629.1]}, {"atom": "Ga79", "isotope": "Ga-69", "isotropic": 57.8, "principal_values": [47.0, 48.0, 78.4]}, {"atom": "N75", "isotope": "N-14", "isotropic": 29.1, "principal_values": [25.8, 25.9, 35.8]}], "localised_orbitals": [{"eV": 2.06, "spin": "up", "filling": 1.0, "share_on_the_near_atoms": 0.62, "largest_shares": {"Ga76": 0.33, "F286": 0.13, "N75": 0.08, "N91": 0.07}}, {"eV": 3.58, "spin": "down", "filling": 0.0, "share_on_the_near_atoms": 0.55, "largest_shares": {"Ga76": 0.2, "F286": 0.11, "Ga79": 0.05, "Ga50": 0.05}}], "included_correction_for_periodic_images_eV": 0.12}, {"charge": "0", "net_spin_moment_mu_B": 0, "atoms": [{"atom": "F286", "bonds_angstrom": {"Al83": 1.748, "Ga79": 1.931}, "bond_angles_degrees": [160.7], "iao_charge": -0.47}], "new_bonds_angstrom": {"Ga50–Ga76": 2.7, "Ga79–F286": 1.93, "Al83–F286": 1.75}, "largest_move_of_a_host_atom_angstrom": {"within 5 Å": 0.34, "beyond": 0.09}, "localised_orbitals": [{"eV": 1.47, "spin": "both", "filling": 1.0, "share_on_the_near_atoms": 0.65, "largest_shares": {"Ga76": 0.23, "Ga50": 0.2, "N31": 0.09, "F286": 0.09}}], "included_correction_for_periodic_images_eV": 0.0}], "higher_forms_with_the_passivant": {"charge 0": {"r²SCAN": [{"eV_higher": 0.19, "net_spin_moment_mu_B": 0, "new_bonds_angstrom": {"Ga50–F286": 1.94, "Ga76–Ga79": 2.74, "Al83–F286": 1.75}}]}}, "charges_tried_and_not_held_with_the_passivant": {"r²SCAN": {"+4": "a hole lay in the stack's own filled states, wholly or in part", "+3": "the charge or a change of bonds went elsewhere in the stack"}}, "run_times": ["r²SCAN relaxation in our DFT code, 75 runs (284 to 286 atoms): 55 to 1,966 s each on 16 vCPUs (AMD EPYC, Intel Xeon, Intel Xeon 6975P-C, Intel Xeon Platinum 8488C).", "search of the defect's forms with the learned potential PET-MAD, 6 runs (284 to 286 atoms): 207 to 788 s each on 16 vCPUs (AMD EPYC, Intel Xeon).", "r²SCAN single point with a search for lower states in our DFT code, 12 runs (284 to 286 atoms): 111 to 1,011 s each on 16 vCPUs (AMD EPYC, Intel Xeon, Intel Xeon 6975P-C).", "r²SCAN rough single points on the proposed forms in our DFT code, 11 runs (284 to 286 atoms): 80 to 286 s each on 16 vCPUs (AMD EPYC, AMD EPYC 9755, Intel Xeon, Intel Xeon 6975P-C, Intel Xeon Platinum 8488C).", "relaxations with a learned potential, and not DFT, 24 runs (284 to 286 atoms): 6 to 21 s each on one shared H100.", "HSE06 relaxation in our DFT code, 4 runs (285 to 286 atoms): 322 to 924 s each on 16 vCPUs (AMD EPYC, Intel Xeon).", "HSE06 single point with a search for lower states in our DFT code, 6 runs (284 to 285 atoms): 33 to 48 s each on one H200.", "HSE06 relaxation in our DFT code, 6 runs (284 atoms): 14 to 35 s each on one H200.", "HISS single point with a search for lower states in our DFT code, 6 runs (284 to 285 atoms): 49 to 65 s each on one H200.", "TASK single point with a search for lower states in our DFT code, 6 runs (284 to 285 atoms): 141 to 534 s each on 16 vCPUs (AMD EPYC, Intel Xeon).", "r²SCAN relaxation in our DFT code, 15 runs (285 atoms): 12 to 36 s each on one H100.", "r²SCAN single point with a search for lower states in our DFT code, 3 runs (285 atoms): 12 to 19 s each on one H100.", "HSE06 relaxation in our DFT code, 3 runs (285 atoms): 17 to 25 s each on one H100.", "HSE06 single point with a search for lower states in our DFT code, 8 runs (285 to 286 atoms): 37 to 89 s each on one H100.", "HISS single point with a search for lower states in our DFT code, 3 runs (285 atoms): 56 to 67 s each on one H100.", "TASK single point with a search for lower states in our DFT code, 3 runs (285 atoms): 15 to 22 s each on one H100.", "HSE06 relaxation in our DFT code, 7 runs (286 atoms): 526 to 2,587 s each on 32 vCPUs (AMD EPYC, Intel Xeon)."]}